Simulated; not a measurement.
{"material": "amorphous La₅₃Ti₃₃Si₁₄ oxide", "family": "amorphous high-κ oxides", "design": {"base": "La", "second": "Si", "second_percent": 14, "third": "Ti", "third_percent": 33, "fourth": null, "fourth_percent": 0, "nitrogen": 0}, "nominal_atomic_percent": {"La": 19.38, "O": 63.44, "Si": 5.12, "Ti": 12.07}, "method": "The learned potential PET-MAD-S 1.6 cooled 6 melts of about 99 atoms (starting temperature 3500 to 4000 K) at 77 to 89 K/ps, with its pressure corrected to DFT's, to 45% of their starting temperature, and then to 300 K in a few ps. r²SCAN+rVV10 then relaxed each glass's atoms and volume at 0 K. Springs kept the hot anions from pairing. So fast a quench leaves more disorder than a real glass has, and the composition may really crystallise or unmix. VASP then calculated the cells in r²SCAN+rVV10 at one k-point, without spin. A cell counts as relaxed if no force is over 0.15 eV/Å. A learned potential proposes how the ions follow a strain or a field, and directions in which it slides are pinned. That can leave one cell's modulus a fifth too high. The moduli are Voigt's averages, an upper bound. Neighbours are counted within 1.32 times the cation's usual distance to its three nearest anions, and their means are over the cations. The mean bond length averages each kind of bond's median. The formation energy is from the elements' crystals and molecules, whose runs had their own cutoff and k-meshes, with no correction. The electrons' responses are plain r²SCAN's. The spectrum is of independent electrons on a finer mesh, with the empty bands raised by HSE06's shift. Tauc's line is fitted where α is 30,000 to 200,000 per cm, and no gap is given where it ends well below the cells' lowest transitions. The index is at 633 nm, from ε∞ in a finite field, with that spectrum's dispersion.", "check_against_measurements": {"summary": "Against measurements on dense films and bulk glasses of oxides and oxynitrides, this method's mean error, and its root-mean-square error in a change, were: density 1% low and 5% (45 cases); Young's modulus 18% low and 21% (29 cases); index 1% high and 3% (34 cases); dielectric constant κ 3% low and 37% (76 cases); Tauc gap 13% low and 23% (31 cases, and 1 with no value). Over amorphous materials of all sorts, they were 1% high and 2% for 50 bond lengths, and 1% high and 13% for 53 coordination numbers. No formation energy or thermal conductivity was compared.", "properties": {"density": {"bar": "met", "least_change_taken_as_resolved": "12%"}, "Young's modulus": {"bar": "missed, with an error in a change of 21% (23% among films), against a bar of 11% and 64% for predicting no change", "least_change_taken_as_resolved": "26%"}, "refractive index": {"bar": "missed, with an error in a change of 4.1% among films, against a bar of 3.5% and 19% for predicting no change", "least_change_taken_as_resolved": "7%"}, "dielectric constant κ": {"bar": "missed, with an error in a change of 37% (45% among films), against a bar of 15% and 90% for predicting no change", "least_change_taken_as_resolved": "57%"}, "Tauc gap": {"bar": "missed, with an error in a change of 23%, against a bar of 9% and 39% for predicting no change", "least_change_taken_as_resolved": "26%"}, "mean bond length": {"bar": "missed, with an error in a change of 2.7% among films, against a bar of 2% and 22% for predicting no change", "least_change_taken_as_resolved": "4%"}, "mean coordination number": {"bar": "missed, with an error in a change of 13% (15% among films), against a bar of 10% and 69% for predicting no change", "least_change_taken_as_resolved": "17%"}}}, "known_limit": "In the comparison with measurements, five of nine films with much La or Zr had a calculated κ of 1.6 to 1.8 times the measured one, though two of LaLuO₃ had a third too little. So a rise in κ that comes from adding either may not be real.", "density_g_per_cm3": {"mean": 5.152, "standard_error": 0.024, "cells": 6}, "youngs_modulus_gpa": {"mean": 82.606, "standard_error": 4.222, "cells": 6}, "refractive_index": {"mean": 2.05, "standard_error": 0.011, "cells": 4}, "static_dielectric_constant": {"mean": 20.344, "standard_error": 0.871, "cells": 4}, "tauc_gap_ev": {"mean": 4.655, "standard_error": 0.08, "cells": 4}, "mean_coordination": {"mean": 6.193, "standard_error": 0.047, "cells": 6}, "mean_bond_length_angstrom": {"mean": 2.266, "standard_error": 0.004, "cells": 6}, "formation_energy_ev_per_atom": {"mean": -3.556, "standard_error": 0.004, "cells": 6}, "reuss_lower_bound_on_youngs_modulus_gpa": 70.322, "neighbours": {"La": {"O": {"number": 7.483, "median_distance_angstrom": 2.507}}, "O": {"La": {"number": 2.296, "median_distance_angstrom": 2.507}, "Si": {"number": 0.317, "median_distance_angstrom": 1.636}, "Ti": {"number": 0.958, "median_distance_angstrom": 1.896}}, "Si": {"O": {"number": 4.0, "median_distance_angstrom": 1.636}}, "Ti": {"O": {"number": 5.028, "median_distance_angstrom": 1.896}}}, "spectrum": {"note": "Near and below the gap it includes the defect states that so fast a quench leaves.", "photon_energy_ev": [3.7, 4.2, 4.7, 5.2, 5.7, 6.2, 6.7, 7.2, 7.7], "epsilon_2": [0.0, 0.0, 0.059, 0.535, 1.749, 2.783, 3.386, 4.168, 4.41]}, "notes_on_the_results": {"remarks": ["HSE06's highest filled and lowest empty levels at Γ, which may be a defect's, lie 4.63, 4.36, 4.88, 4.58 eV apart in the cells. It puts the six levels on each side of the gap 1.21 eV further apart, on average, than r²SCAN does.", "Tauc's line is fitted to the cells' mean r²SCAN spectrum of independent electrons, raised by that much, where α is 30,000 to 200,000 cm⁻¹. α first reaches 10,000 cm⁻¹ at 4.80 eV and 100,000 cm⁻¹ at 5.40 eV.", "The cells' own indices are 2.042, 2.071, 2.024, 2.063, and those cells' mean density is 5.169 g/cm³."]}, "run_times": ["melt and quench on the learned potential PET-MAD-S 1.6 (with VASP's single points, to correct its pressure), 6 runs (96 to 101 atoms): 5,152 to 5,828 s each on 4 vCPUs (Intel Xeon).", "r²SCAN+rVV10 relaxation in VASP, 6 runs (96 to 101 atoms): 396 to 1,682 s each on 16 vCPUs (AMD EPYC, Intel Xeon).", "r²SCAN response to a field in VASP, 4 runs (96 to 101 atoms): 1,817 to 3,098 s each on 16 vCPUs (AMD EPYC, Intel Xeon).", "r²SCAN+rVV10 force constants in VASP, 4 runs (96 to 101 atoms): 840 to 1,661 s each on 16 vCPUs (AMD EPYC).", "r²SCAN+rVV10 elastic constants in VASP, 6 runs (96 to 101 atoms): 1,824 to 3,241 s each on 16 vCPUs (AMD EPYC, Intel Xeon).", "HSE06 levels in VASP, 4 runs (96 to 101 atoms): 355 to 518 s each on 16 vCPUs (AMD EPYC, Intel Xeon).", "r²SCAN optical spectrum in VASP, 4 runs (96 to 101 atoms): 924 to 1,655 s each on 16 vCPUs (AMD EPYC, Intel Xeon)."]}